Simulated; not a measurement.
{"formula": "InAl2Sb3", "space_group": "Cc", "property": "surface energy and band edges", "of": {"face": "(1 1 -1)", "terminations": ["2 Sb, with 2 Al at 0.46 Å beneath it as cut", "InAl, with 2 Sb at 0.42 Å beneath it as cut"]}, "method": {"name": "r²SCAN+rVV10 on a slab", "program": "dft"}, "notes": ["The cut breaks 6.1 Al–Sb (2.66 to 2.67 Å) and 3.1 In–Sb (2.80 to 2.82 Å) bonds per nm², for the two new faces together.", "The slab's two sides differ, so its energy and stress are their means, and any pair of numbers is in the order of the terminations.", "The slab is bare and stoichiometric. A learned potential (PET-OMat) chose its cut.", "The values leave out spin–orbit coupling.", "The remaining notes are on the crystal's structure and ground state.", "The gap in r²SCAN+rVV10 is typically 20 to 30% too narrow, by our tests.", "With spin–orbit coupling a gap in r²SCAN+rVV10 is usually too narrow, so it needn't be nearer the real one than the gap without."], "caution": "Some of these results are doubtful; see the notes after them.", "values": {"mean_surface_energy_J_per_m2": null, "ionisation_energy_eV": null, "electron_affinity_eV": null}, "structure": {"cell": {"a": 7.675, "b": 13.308, "c": 7.675, "beta": 109.31}, "sites": [["In", "4a", 0, 0.0856, 0], ["Al", "4a", 0.0003, 0.253, 0.5006], ["Al", "4a", 0.0006, 0.4171, 1.0001], ["Sb", "4a", 0.1111, 0.4177, 0.3686], ["Sb", "4a", 0.1311, 0.2583, 0.8701], ["Sb", "4a", 0.1344, 0.0909, 0.3869]], "relaxed_in": "r²SCAN+rVV10", "starting_structure": "a calculated one from the Alexandria database", "slab": {"atoms": 36, "thickness_A": 17.0, "surface_cell": {"a": 7.68, "b": 8.88, "gamma": 106.8}}}, "ground_state": {"method": "r²SCAN+rVV10", "program": "dft", "energy_above_hull_meV_per_atom": 1, "magnetic_order": "none"}, "notes_on_the_results": {"notes": ["As cut, the slab has an electric field inside, from a polar cut or from charge that passes between its sides, and it wasn't relaxed. Another termination of this face needn't have one. Such a field tilts a slab's levels, and makes its energy depend on its thickness. So its figures are unreliable, and none is given as a value."], "on_the_method": {"known_error": "None applies, since it gives no value."}}, "run_times": {"this_property": ["The learned potential PET-OMat, first guess at the structure, which DFT may not use (12 atoms): 7 s on 4 vCPUs (AMD EPYC).", "The learned potential PET-OMat, screening and relaxations of candidate slabs, 5 runs (at most 128 atoms): from 61 s (1 face) to 5.6 min (15 faces) on 16 vCPUs, summing to 10 min.", "r²SCAN+rVV10 relaxation in a fixed cell, 6 runs (cell with vacuum): from 32 s (24 atoms, 9 k-points, 4 steps) to 7.3 min (120 atoms, 6 k-points, 8 steps) on 16 vCPUs (AMD EPYC), summing to 16 min.", "r²SCAN+rVV10 single point, 32 runs: from 14 s (24 atoms, 24 k-points) to 10 min (120 atoms, 24 k-points, cell with vacuum) on 16 vCPUs, summing to 57 min.", "r²SCAN+rVV10 single point, 6 runs: from 15 s (12 atoms, 36 k-points) to 29 s (24 atoms, 4 k-points, cell with vacuum) on 4 vCPUs (AMD EPYC), summing to 1.9 min.", "r²SCAN+rVV10 single point with band energies, 3 runs (cell with vacuum): from 50 s (36 atoms, 9 k-points, bands at 20 k-points) to 7.3 min (120 atoms, 6 k-points, bands at 14 k-points) on 16 vCPUs (AMD EPYC), summing to 10 min.", "r²SCAN+rVV10 single point with band energies, 2 runs (12 atoms, bands at 1 k-point): 12 s (3×3×3 k-mesh) and 16 s (36 k-points) on 4 vCPUs (AMD EPYC).", "HSE06 single point with band energies (12 atoms, 36 k-points, bands at 2 k-points): 33 s on 16 vCPUs (AMD EPYC).", "HSE06 single point, 2 runs (cell with vacuum): 5.0 min (24 atoms, 4 k-points) and 26 min (36 atoms, 6 k-points) on 16 vCPUs (AMD EPYC).", "HSE06 single point (72 atoms, 4 k-points, cell with vacuum): 38 min on 32 vCPUs (AMD EPYC).", "Together these used 54 vCPU-hours.", "These runs were for 8 cuts of its faces together."]}}